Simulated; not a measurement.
{"formula": "C12H8Br2CuN2O5", "space_group": "P-1", "property": "electric field gradients and quadrupole couplings", "method": {"name": "r²SCAN+rVV10", "program": "dft", "known_error": "In our tests on 74 crystals, none a known magnet or with a U, 83 quadrupole couplings lay typically 10% from the measured ones, but small ones can be far off, and in four salts with nearly degenerate d orbitals Fe's Mössbauer splittings were mostly 1.6 to 3 times too large."}, "notes": ["The gradients are for atoms at rest. Vzz is the tensor's principal value of largest size. A coupling is the size of eQVzz/h, for the isotope's tabulated quadrupole moment Q (Stone, IAEA, INDC(NDS)-0833, 2021). A site's number counts its element's sites in the structure's order.", "The gradients are those of the magnetic state, whose order, uneven filling of the orbitals or slight distortion can give a site a gradient or an asymmetry that the structure's symmetry forbids. Where it makes a site's atoms differ, the largest is given. An NQR line leaves out the hyperfine field of that order, which would split it.", "Our tests had no ²H, and no ¹⁴N in a molecule. Where water or a CH₃, NH₃ or NH₄ group turns, a measured coupling is an average, and can be far smaller.", "The remaining notes are on the crystal's structure and ground state.", "r²SCAN binds monovalent Cu in oxides too weakly against divalent Cu and the metal, by about 0.1 eV for each Cu atom in our test against measurement. So it makes Cu₂O unstable against CuO and Cu, though the real one is stable.", "Without a U, the gap in r²SCAN+rVV10 of a compound with moments on an open d shell can be several times too narrow.", "r²SCAN+rVV10 can choose the wrong magnetic order, or give one to a crystal that really has none."], "caution": "The crystal's structure or ground state is in some doubt; see the notes after the results.", "values": {"sites": {"N1": {"Vzz_1e21_V_per_m2": -5.29, "asymmetry": 0.23, "isotope": "14N", "quadrupole_coupling_size_MHz": 2.61, "highest_NQR_line_MHz": 2.11}, "N2": {"Vzz_1e21_V_per_m2": -6.25, "asymmetry": 0.1, "isotope": "14N", "quadrupole_coupling_size_MHz": 3.09, "highest_NQR_line_MHz": 2.39}, "H1": {"Vzz_1e21_V_per_m2": 2.86, "asymmetry": 0.06, "isotope": "2H", "quadrupole_coupling_size_MHz": 0.197, "highest_NQR_line_MHz": 0.151}, "H2": {"Vzz_1e21_V_per_m2": 3.3, "asymmetry": 0.14, "isotope": "2H", "quadrupole_coupling_size_MHz": 0.228, "highest_NQR_line_MHz": 0.179}, "H3": {"Vzz_1e21_V_per_m2": 2.69, "asymmetry": 0.04, "isotope": "2H", "quadrupole_coupling_size_MHz": 0.186, "highest_NQR_line_MHz": 0.141}, "H4": {"Vzz_1e21_V_per_m2": 3.02, "asymmetry": 0.14, "isotope": "2H", "quadrupole_coupling_size_MHz": 0.209, "highest_NQR_line_MHz": 0.164}, "H5": {"Vzz_1e21_V_per_m2": 2.88, "asymmetry": 0.03, "isotope": "2H", "quadrupole_coupling_size_MHz": 0.199, "highest_NQR_line_MHz": 0.15}, "H6": {"Vzz_1e21_V_per_m2": 2.8, "asymmetry": 0.03, "isotope": "2H", "quadrupole_coupling_size_MHz": 0.193, "highest_NQR_line_MHz": 0.147}, "H7": {"Vzz_1e21_V_per_m2": 2.78, "asymmetry": 0.03, "isotope": "2H", "quadrupole_coupling_size_MHz": 0.192, "highest_NQR_line_MHz": 0.145}, "H8": {"Vzz_1e21_V_per_m2": 2.69, "asymmetry": 0.06, "isotope": "2H", "quadrupole_coupling_size_MHz": 0.186, "highest_NQR_line_MHz": 0.142}, "Cu": {"Vzz_1e21_V_per_m2": 18.9, "asymmetry": 0.34, "Vzz_axis": "along its bonds to N and O", "isotope": "63Cu", "quadrupole_coupling_size_MHz": 100, "highest_NQR_line_MHz": 51.2}, "C1": {"Vzz_1e21_V_per_m2": -2.45, "asymmetry": 0.38}, "C2": {"Vzz_1e21_V_per_m2": 2.86, "asymmetry": 0.4}, "C3": {"Vzz_1e21_V_per_m2": 4.33, "asymmetry": 0.16}, "C4": {"Vzz_1e21_V_per_m2": 3.29, "asymmetry": 0.53}, "C5": {"Vzz_1e21_V_per_m2": -2.59, "asymmetry": 0.77}, "C6": {"Vzz_1e21_V_per_m2": -2.73, "asymmetry": 0.74}, "C7": {"Vzz_1e21_V_per_m2": 3.32, "asymmetry": 0.14}, "C8": {"Vzz_1e21_V_per_m2": 3.59, "asymmetry": 0.23}, "C9": {"Vzz_1e21_V_per_m2": -2.66, "asymmetry": 0.48}, "C10": {"Vzz_1e21_V_per_m2": 4.39, "asymmetry": 0.14}, "C11": {"Vzz_1e21_V_per_m2": 3.1, "asymmetry": 0.47}, "C12": {"Vzz_1e21_V_per_m2": 3.38, "asymmetry": 0.16}, "O1": {"Vzz_1e21_V_per_m2": -13.8, "asymmetry": 0.56, "isotope": "17O", "quadrupole_coupling_size_MHz": 8.55, "highest_NQR_line_MHz": 2.43}, "O2": {"Vzz_1e21_V_per_m2": 10.3, "asymmetry": 0.48, "isotope": "17O", "quadrupole_coupling_size_MHz": 6.36, "highest_NQR_line_MHz": 1.83}, "O3": {"Vzz_1e21_V_per_m2": -13.8, "asymmetry": 0.16, "isotope": "17O", "quadrupole_coupling_size_MHz": 8.57, "highest_NQR_line_MHz": 2.56}, "O4": {"Vzz_1e21_V_per_m2": -10.9, "asymmetry": 0.71, "isotope": "17O", "quadrupole_coupling_size_MHz": 6.74, "highest_NQR_line_MHz": 1.87}, "O5": {"Vzz_1e21_V_per_m2": -12.5, "asymmetry": 0.51, "isotope": "17O", "quadrupole_coupling_size_MHz": 7.75, "highest_NQR_line_MHz": 2.22}, "Br1": {"Vzz_1e21_V_per_m2": 76.6, "asymmetry": 0.08, "isotope": "79Br", "quadrupole_coupling_size_MHz": 572, "highest_NQR_line_MHz": 286}, "Br2": {"Vzz_1e21_V_per_m2": 74.9, "asymmetry": 0.16, "isotope": "79Br", "quadrupole_coupling_size_MHz": 559, "highest_NQR_line_MHz": 281}}}, "structure": {"cell": {"a": 6.765, "b": 8.934, "c": 11.436, "alpha": 87.28, "beta": 84.48, "gamma": 76}, "sites": [["N", "2i", 0.1168, 0.3037, 0.3347], ["N", "2i", 0.2585, 0.0631, 0.1259], ["H", "2i", 0.1068, 0.7938, 0.4079], ["H", "2i", 0.1521, 0.4727, 0.8981], ["H", "2i", 0.1506, 0.3254, 0.668], ["H", "2i", 0.2675, 0.5385, 0.7855], ["H", "2i", 0.2479, 0.8871, 0.874], ["H", "2i", 0.3761, 0.6522, 0.0007], ["H", "2i", 0.3877, 0.4317, 0.5227], ["H", "2i", 0.4448, 0.6929, 0.207], ["Cu", "2i", 0.133, 0.2984, 0.1616], ["C", "2i", -0.0055, 0.2459, 0.4123], ["C", "2i", -0.0026, 0.2545, 0.533], ["C", "2i", 0.1409, 0.3219, 0.574], ["C", "2i", 0.1668, 0.185, 0.9386], ["C", "2i", 0.232, 0.0409, 0.0128], ["C", "2i", 0.255, 0.3708, 0.3749], ["C", "2i", 0.2728, 0.8962, 0.9651], ["C", "2i", 0.2728, 0.3799, 0.4935], ["C", "2i", 0.3367, 0.9385, 0.1893], ["C", "2i", 0.3447, 0.7671, 0.0353], ["C", "2i", 0.3809, 0.7886, 0.1497], ["C", "2i", 0.3918, 0.4295, 0.2812], ["O", "2i", 0.1531, 0.5647, 0.8476], ["O", "2i", 0.1451, 0.3125, 0.9929], ["O", "2i", 0.1455, 0.1761, 0.8342], ["O", "2i", 0.3605, 0.4127, 0.176], ["O", "2i", 0.4745, 0.5104, 0.6862], ["Br", "2i", 0.1761, 0.8662, 0.6466], ["Br", "2i", 0.4069, 0.9626, 0.343]], "relaxed_in": "r²SCAN+rVV10", "starting_structure": "a measured one from the Crystallography Open Database"}, "ground_state": {"method": "r²SCAN+rVV10", "program": "dft", "energy_above_hull_meV_per_atom": 265, "magnetic_order": "antiferromagnetic", "kind_of_order_is_decided_in_this_method": false}, "notes_on_the_results": {"notes": ["By Löwdin's projections, Cu's d orbitals hold 9.29 electrons, and dxy + dx²−y² − (dxz + dyz)/2 − dz² is +0.60, with z along the axis of Vzz. These counts move charge from anions to cations, so they compare only between sites with like neighbours, and to about 0.03 electron. A positive imbalance makes Vzz more positive, but uneven p orbitals, which aren't counted, often outweigh it.", "The remaining notes are on the crystal's structure and ground state.", "Its volume ends 5% smaller than in the measured structure from which it began. The calculation leaves out thermal and zero-point expansion.", "The magnetic order is undecided, since the lowest states are too close to rank with confidence.", "The gap depends on the order: in r²SCAN+rVV10 and on the same k-points, another state, with a net moment of 1.0 μB per formula unit, has a gap that is 0.06 eV narrower."]}, "run_times": {"this_property": ["r²SCAN+rVV10 single point with electric field gradients (60 atoms, 72 k-points, spin-polarised): 5.7 min on 16 vCPUs (Intel Xeon).", "r²SCAN+rVV10 single point (60 atoms, 72 k-points, spin-polarised): 4.6 min on 16 vCPUs (Intel Xeon).", "Together these used 2.7 vCPU-hours."]}}